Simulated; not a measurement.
{"material": "amorphous SiO₂/largely crystalline HfO₂ with an oxide layer of 75% Gd and 25% Lu", "family": "dipole layers between amorphous silica and largely crystalline hafnia", "design": {"dopant": "Gd", "codopant": "Lu", "share": 25}, "added_cations_1e14_per_cm2": {"Gd": 5.44, "Lu": 1.81}, "method": "Learned potentials made this structure. NEP89 quenched the two films, and PET-MAD relaxed them, and then, with every mass set to 25 u, melted the middle of the stack at 5000 K, held it at 3200 K for 4.5 ps, cooled it to 1400 K in 9 ps and then to 100 K, and relaxed it. r²SCAN in VASP at 420 eV (PAW, Γ point, dipole correction) then relaxed it for up to 12 steps, towards 0.12 eV/Å. Atoms tagged 0 stayed where the potentials put them, and those tagged 2 moved as one body. A threshold shift is the vacuum step of a blank, which is the same stack with a layer of HfO₂, less this stack's. The learned potential is poor for open 4f shells, so it melted Y in place of Gd, and only the DFT relaxation tells the two apart. There Gd is trivalent, with its 4f electrons held in the core, so their levels are left out of the gap. Our DFT code has no PAW file of Eu, Gd or Yb with 4f in the core, so VASP calculated these cells. The undoped ones are our DFT code's.", "check_against_measurements": "This method missed its check: for six elements, differences between mean shifts were 0.32 V off, where 0.25 was allowed and predicting no change gives 0.44. That supports a large change's direction, and not its size. The other quantities are unchecked. Measured with Gd alone, in other stacks: about −0.35 V from a cap of unknown dose, though +0.11 V without the gate's silicon overlayer (Caraveo-Frescas et al., Applied Physics Letters, 2012). No measured shift was compared for Lu.", "limits": "There is no silicon channel, gate metal or fixed charge, and the layer was put at the interface by hand. The potentials have no explicit long-range electrostatics. PET-MAD's energies favour large dipoles more than r²SCAN's do, so it probably exaggerates differences between layers. The slab's free faces can set its gap. The melt's height is fixed by an assumed volume for each oxide, which the added thickness mostly repeats.", "note": "This is one small glass. Its step scatters from glass to glass by 0.6 to 1.2 V, depending on the layer, so only the mean of many is a prediction. A state's shares are of its weight inside VASP's PAW spheres, and another division would give other shares.", "zero_of_the_shifts": "The blank only adds HfO₂ to HfO₂, which should shift nothing, yet its vacuum step lies 0.26 ± 0.05 V from that of the stack with no layer, for an unknown cause. So the zero of these shifts is unsure by about that much, and those from the blank were mostly more negative than the measured ones.", "threshold_shift_of_all_cells_V": {"mean": -0.464, "standard_error": 0.085, "cells": 128, "mean_from_the_stack_with_no_layer": -0.2}, "r2SCAN": {"vacuum_step_hafnia_less_silica_eV": -0.688, "slab_gap_eV": 4.008, "highest_filled_state_shares": {"O": 0.91, "Si": 0.0, "Hf": 0.05, "Gd": 0.04, "Lu": 0.0}, "lowest_empty_state_shares": {"O": 0.14, "Si": 0.0, "Hf": 0.85, "Gd": 0.0, "Lu": 0.0}, "threshold_shift_V": -0.939, "largest_force_left_eV_per_angstrom": 0.213, "dopants": {"Gd": {"effective_coordination_number": 5.7, "oxygen_bond_angstrom": 2.307, "share_of_its_oxygens_on_Si": 0.52, "share_of_its_oxygens_on_Hf": 0.62}, "Lu": {"effective_coordination_number": 4.92, "oxygen_bond_angstrom": 2.168, "share_of_its_oxygens_on_Si": 0.36, "share_of_its_oxygens_on_Hf": 0.82}}, "Si_O_Si_bridges": 41, "oxygens_on_one_Si": 14, "O_O_bonds": 0}, "structure_from_the_learned_potentials": {"cell_angstrom": [10.5, 10.5, 29.0], "elements": "O O O Si O Si Si Si O O O O O O Si O Si Si O O O O O O Si O Si O O Si Si Si O Si O O O Si Si O O O O O O O O Si O O O Si O Si O O O O O O Si O Si O Si O Si O Si O Si O O O O O O O Hf O O O O O O Hf Hf Hf O Hf O Hf O O Hf O O O O O O O O O O Hf O O Hf O O O O Hf O Hf Hf O O O O Hf O Hf O O Hf O O O Hf Hf O O Hf Hf Hf Hf O Hf Hf O O Hf O O O Gd O O Gd O Gd O O O Gd Lu Gd O Lu O Gd O", "tags": "10100011111111100111100011000101010111110011101110101110000000100111000011211211212212221111122212121121122211221111222221211221111121222221222111111111111111111111", "positions_angstrom": [[4.232, 5.896, 10.507], [4.009, 0.845, 5.782], [2.719, 9.375, 12.031], [4.506, 9.771, 5.897], [3.148, 3.468, 6.25], [2.521, 4.906, 6.846], [3.118, 4.929, 9.78], [9.059, 2.981, 9.348], [5.162, 10.463, 12.272], [10.064, 0.056, 11.971], [10.099, 2.328, 10.449], [1.971, 6.524, 15.819], [1.609, 5.258, 10.224], [9.91, 6.801, 15.431], [6.345, 5.536, 13.74], [4.399, 2.02, 8.143], [7.486, 9.611, 6.089], [4.311, 2.132, 9.8], [4.952, 6.074, 13.189], [3.45, 0.847, 10.4], [7.5, 9.64, 12.039], [7.993, 0.663, 5.948], [10.472, 0.589, 6.332], [8.596, 8.468, 5.675], [6.062, 9.482, 11.351], [9.458, 8.367, 13.17], [9.773, 7.464, 6.23], [3.448, 8.718, 5.186], [9.188, 4.302, 8.36], [3.56, 0.249, 11.887], [3.411, 1.947, 6.845], [9.53, 8.281, 14.848], [0.634, 7.739, 5.341], [9.916, 1.768, 11.991], [2.069, 1.305, 7.503], [0.627, 2.081, 13.007], [1.417, 6.618, 12.451], [9.054, 9.269, 11.844], [0.727, 6.363, 11.031], [8.041, 3.728, 10.423], [2.666, 6.396, 6.138], [0.243, 10.16, 8.728], [9.14, 8.742, 10.306], [3.349, 3.399, 10.145], [0.152, 5.889, 17.803], [9.349, 5.873, 6.158], [5.977, 9.882, 9.799], [0.557, 5.848, 16.152], [0.873, 7.715, 10.088], [8.902, 1.745, 8.226], [5.615, 2.279, 10.714], [9.834, 4.478, 6.871], [7.041, 6.132, 10.421], [8.145, 5.197, 11.142], [3.135, 1.122, 13.185], [1.863, 9.152, 7.026], [10.144, 7.732, 7.807], [6.03, 9.548, 5.316], [9.42, 3.087, 6.066], [0.948, 4.583, 7.02], [9.185, 1.55, 6.626], [3.348, 5.159, 8.204], [5.578, 6.768, 10.309], [7.209, 9.273, 7.652], [2.166, 7.961, 5.912], [7.533, 5.082, 12.646], [10.361, 8.609, 9.185], [9.654, 5.824, 11.108], [1.078, 0.036, 7.388], [4.611, 9.432, 7.495], [5.838, 8.989, 8.45], [5.655, 7.423, 8.838], [9.232, 9.998, 18.141], [3.048, 0.96, 19.513], [1.669, 4.264, 23.761], [6.113, 1.508, 14.844], [7.742, 6.862, 17.761], [4.108, 0.755, 23.811], [0.328, 0.381, 16.904], [8.152, 1.569, 19.122], [1.704, 2.518, 21.805], [6.068, 4.028, 14.294], [1.668, 0.764, 23.758], [6.921, 7.759, 23.762], [3.596, 8.915, 19.46], [5.546, 4.259, 22.288], [0.297, 4.261, 22.286], [8.214, 6.008, 23.386], [2.825, 4.316, 19.474], [6.586, 2.863, 19.051], [5.602, 6.984, 19.784], [1.332, 5.807, 19.609], [6.561, 9.583, 18.268], [4.111, 4.257, 23.812], [5.545, 0.757, 22.289], [9.358, 0.76, 23.814], [3.531, 10.021, 17.087], [1.706, 9.509, 21.804], [8.422, 8.028, 19.951], [9.361, 4.259, 23.811], [0.588, 0.725, 20.218], [2.693, 6.649, 18.455], [9.677, 2.512, 21.996], [0.807, 2.115, 17.944], [8.034, 4.382, 19.171], [8.212, 9.507, 23.387], [9.682, 9.512, 21.998], [4.429, 2.507, 21.998], [7.778, 10.144, 19.712], [3.655, 2.779, 15.478], [6.956, 6.01, 21.803], [9.68, 6.01, 21.992], [0.338, 4.102, 20.098], [4.42, 5.606, 18.862], [0.634, 7.747, 20.09], [1.748, 2.472, 19.695], [8.211, 2.509, 23.389], [4.43, 9.506, 21.996], [6.957, 9.504, 21.805], [6.92, 4.261, 23.759], [1.67, 7.758, 23.755], [5.514, 3.17, 16.04], [1.706, 6.006, 21.799], [6.529, 7.758, 16.365], [7.385, 2.959, 17.01], [4.431, 6.007, 21.996], [0.294, 0.763, 22.288], [5.912, 0.789, 20.161], [9.392, 1.441, 16.176], [5.555, 4.3, 20.166], [1.799, 9.573, 19.735], [4.658, 10.454, 18.713], [9.362, 7.758, 23.808], [5.83, 9.483, 15.686], [0.297, 7.758, 22.283], [5.549, 7.757, 22.289], [2.961, 6.006, 23.384], [2.96, 2.509, 23.387], [4.11, 7.756, 23.812], [7.421, 6.259, 19.711], [2.962, 9.506, 23.386], [6.954, 2.508, 21.806], [6.917, 0.758, 23.759], [2.955, 8.068, 16.815], [4.724, 7.134, 17.055], [1.179, 9.047, 17.809], [5.412, 7.985, 11.429], [9.419, 3.349, 17.658], [6.906, 6.523, 14.868], [0.413, 4.272, 15.804], [3.308, 7.423, 13.069], [8.475, 2.023, 12.601], [1.283, 10.265, 13.604], [1.656, 0.928, 15.446], [5.401, 1.597, 17.596], [5.3, 4.411, 17.608], [4.16, 0.353, 15.209], [1.708, 2.875, 14.734], [7.396, 0.529, 16.48], [8.297, 8.809, 15.734], [9.62, 7.945, 18.169], [3.027, 8.809, 14.767], [6.449, 2.352, 12.751], [0.18, 9.35, 15.256]]}, "structure_after_r2SCAN": {"cell_angstrom": [10.5, 10.5, 29.0], "elements": "O O O Si O Si Si Si O O O O O O Si O Si Si O O O O O O Si O Si O O Si Si Si O Si O O O Si Si O O O O O O O O Si O O O Si O Si O O O O O O Si O Si O Si O Si O Si O Si O O O O O O O Hf O O O O O O Hf Hf Hf O Hf O Hf O O Hf O O O O O O O O O O Hf O O Hf O O O O Hf O Hf Hf O O O O Hf O Hf O O Hf O O O Hf Hf O O Hf Hf Hf Hf O Hf Hf O O Hf O O O Gd O O Gd O Gd O O O Gd Lu Gd O Lu O Gd O", "tags": "10100011111111100111100011000101010111110011101110101110000000100111000011211211212212221111122212121121122211221111222221211221111121222221222111111111111111111111", "positions_angstrom": [[4.101, 5.989, 10.474], [4.009, 0.845, 5.782], [2.768, 9.224, 11.796], [4.506, 9.771, 5.897], [3.148, 3.468, 6.25], [2.521, 4.906, 6.846], [3.055, 4.934, 9.765], [9.089, 2.96, 9.315], [5.099, 10.392, 12.22], [10.081, -0.03, 11.738], [10.195, 2.353, 10.358], [2.036, 6.38, 15.495], [1.519, 5.25, 10.113], [9.96, 6.574, 15.081], [6.333, 5.414, 13.618], [4.399, 2.02, 8.143], [7.486, 9.611, 6.089], [4.28, 2.138, 9.779], [4.914, 5.733, 12.962], [3.424, 0.812, 10.255], [7.493, 9.69, 12.006], [7.993, 0.663, 5.948], [10.472, 0.589, 6.332], [8.596, 8.468, 5.675], [6.06, 9.439, 11.352], [9.43, 8.272, 12.959], [9.773, 7.464, 6.23], [3.448, 8.718, 5.186], [9.188, 4.302, 8.36], [3.529, 0.145, 11.705], [3.411, 1.947, 6.845], [9.547, 8.081, 14.62], [0.634, 7.739, 5.341], [9.988, 1.678, 11.847], [2.069, 1.305, 7.503], [0.689, 1.94, 12.852], [1.313, 6.5, 12.394], [9.004, 9.242, 11.705], [0.624, 6.311, 10.97], [8.005, 3.602, 10.355], [2.666, 6.396, 6.138], [0.243, 10.16, 8.728], [8.989, 8.718, 10.162], [3.321, 3.414, 10.149], [0.188, 5.66, 17.435], [9.349, 5.873, 6.158], [5.948, 9.857, 9.804], [0.638, 5.657, 15.79], [0.761, 7.724, 10.123], [8.902, 1.745, 8.226], [5.578, 2.264, 10.678], [9.834, 4.478, 6.871], [6.925, 5.944, 10.326], [8.085, 5.082, 11.037], [3.05, 1.019, 12.972], [1.863, 9.152, 7.026], [10.144, 7.732, 7.807], [6.03, 9.548, 5.316], [9.42, 3.087, 6.066], [0.948, 4.583, 7.02], [9.185, 1.55, 6.626], [3.348, 5.159, 8.204], [5.538, 6.725, 10.288], [7.209, 9.273, 7.652], [2.166, 7.961, 5.912], [7.503, 4.875, 12.532], [10.305, 8.619, 9.166], [9.562, 5.759, 10.997], [1.078, 0.036, 7.388], [4.611, 9.432, 7.495], [5.838, 8.989, 8.45], [5.655, 7.423, 8.838], [9.281, 9.733, 17.856], [3.096, 0.673, 19.214], [1.686, 3.985, 23.35], [6.215, 1.419, 14.644], [7.786, 6.57, 17.417], [4.124, 0.476, 23.4], [0.351, 0.189, 16.649], [8.276, 1.22, 18.967], [1.721, 2.238, 21.394], [6.205, 3.976, 14.341], [1.684, 0.485, 23.347], [6.937, 7.48, 23.351], [3.585, 8.632, 18.938], [5.562, 3.979, 21.877], [0.314, 3.982, 21.875], [8.23, 5.728, 22.975], [2.872, 4.074, 19.142], [6.767, 2.503, 18.939], [5.639, 6.79, 19.498], [1.354, 5.554, 19.23], [6.59, 9.305, 17.902], [4.127, 3.978, 23.401], [5.562, 0.477, 21.878], [9.375, 0.481, 23.403], [3.647, 9.876, 16.727], [1.723, 9.23, 21.393], [8.465, 7.731, 19.582], [9.378, 3.98, 23.4], [0.636, 0.472, 19.81], [2.701, 6.382, 18.096], [9.694, 2.233, 21.585], [0.915, 1.928, 17.593], [8.133, 4.112, 18.984], [8.228, 9.228, 22.976], [9.698, 9.233, 21.587], [4.445, 2.228, 21.587], [7.824, 9.791, 19.388], [3.749, 2.533, 15.278], [6.972, 5.73, 21.392], [9.696, 5.73, 21.581], [0.388, 3.822, 19.685], [4.435, 5.42, 18.579], [0.661, 7.482, 19.702], [1.849, 2.24, 19.326], [8.227, 2.23, 22.978], [4.447, 9.227, 21.585], [6.973, 9.224, 21.394], [6.937, 3.982, 23.348], [1.686, 7.479, 23.344], [5.559, 2.983, 15.947], [1.723, 5.727, 21.388], [6.533, 7.654, 16.146], [7.431, 2.733, 16.909], [4.447, 5.728, 21.584], [0.311, 0.484, 21.877], [5.978, 0.467, 19.829], [9.456, 1.277, 15.902], [5.602, 4.044, 19.776], [1.824, 9.336, 19.374], [4.693, 10.226, 18.38], [9.378, 7.478, 23.397], [5.958, 9.339, 15.303], [0.314, 7.479, 21.872], [5.565, 7.477, 21.878], [2.978, 5.727, 22.973], [2.977, 2.229, 22.976], [4.127, 7.477, 23.401], [7.444, 5.984, 19.328], [2.978, 9.226, 22.975], [6.97, 2.228, 21.395], [6.934, 0.479, 23.348], [2.982, 7.935, 16.573], [4.743, 7.069, 16.763], [1.218, 8.848, 17.472], [5.515, 7.903, 11.448], [9.534, 3.226, 17.37], [6.901, 6.584, 14.523], [0.512, 4.083, 15.448], [3.304, 7.208, 12.912], [8.558, 1.918, 12.462], [1.283, 10.04, 13.385], [1.685, 0.709, 15.222], [5.452, 1.456, 17.468], [5.295, 4.491, 17.171], [4.266, 0.184, 14.827], [1.823, 2.63, 14.516], [7.468, 0.348, 16.209], [8.392, 8.567, 15.619], [9.632, 7.696, 17.789], [3.03, 8.657, 14.517], [6.558, 2.415, 12.652], [0.191, 9.144, 15.043]]}, "run_times": ["melt and quench of 2 cells with the learned potential PET-MAD, 64 runs (164 atoms): 1,991 to 5,593 s each on 4 vCPUs (AMD EPYC, Intel Xeon).", "r²SCAN relaxation in VASP, 128 runs (164 atoms): 2,190 to 6,919 s each on 16 vCPUs (AMD EPYC, Intel Xeon).", "a step, with no result as it stopped with an error, 8 runs: 3,705 to 4,633 s each on 16 vCPUs (AMD EPYC, Intel Xeon)."]}